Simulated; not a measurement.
{"material": "amorphous Al₀.₆Mg₀.₄O₀.₉₅N₀.₂₄ on GaN", "family": "amorphous insulators on GaN and silicon carbide", "design": {"channel": "GaN", "host": "Al", "guest": "Mg", "share": 0.4, "nitrogen": 0.2}, "what": "one periodic stack of amorphous Al₀.₆Mg₀.₄O₀.₉₅N₀.₂₄ and GaN(0001), with two interfaces", "formula": "Al39Ga120Mg26H18N137O68", "method": "Quenched from the melt with the learned potential PET-MAD, and partly relaxed in r²SCAN with the channel's inner planes held. The barriers use this stack's line-up, HSE06 edges for the channel, and dielectric-dependent PBE0 edges for the vibrating glass. The channel is two mirrored halves, whose backs are capped with hydrogen and face each other across a gap.", "check_against_measurements": {"summary": "Barriers for holes were compared with 18 photoemission values from three groups, mostly of simple oxides on GaN. A change of insulator within one group's values was 0.63 eV off, against 1.03 eV for predicting no change, but among the metal oxides alone it was hardly better than predicting no change. Barriers for electrons failed the same check (1.6 eV off, no better than no change), and oxynitrides, the interface's own dipole and the other properties are unchecked.", "properties": {"barrier for holes": {"bar": "missed, with an error in a change of 0.63 eV, where 0.5 was allowed and predicting no change gives 1.03", "least_change_taken_as_resolved": "0.65 eV"}}, "failed": {"barrier for electrons": "an error in a change of 1.63 eV, against a bar of 0.50 and 1.60 for predicting no change"}}, "known_limit": "Against 12 measured cases on GaN and SiC, ten of this method's conduction edges were within about 0.8 eV, as often high as low. MgO's was about 3 eV too low, and that of an oxide of Al and Ti 1.5 eV too high. So a change in the barrier for electrons between insulators was no better than predicting none.", "caveats": ["By our own rule, a cell is partly crystallised if its cations' strongest Bragg peak is over half a perfect crystal's. Glassy ones have 0.15 to 0.4 of it, and some lie between.", "The hybrid's gaps of these glasses can miss those of real films by about 2 eV either way. Silica's is 9.9 eV against a measured 8.9 (Afanas'ev and Stesmans, 2000), and MgO's barriers on GaN are 2.3 eV for holes and 0.1 for electrons, against a measured 1.2 and 2.8 (Supardan and colleagues, 2019)."], "against_photoemission": "This very pair wasn't compared. In the check's Al₂O₃ on GaN, the insulator's conduction edge over the channel's valence edge is 0.13 eV above the median of 3 series of measurements (whose values span 0.8 eV), and the barrier for holes is within 0.1 eV of the median of 2 series of measurements (whose values span 0.8 eV). In the check's Al₀.₆₄Ti₀.₃₆O₁.₆₈ on GaN, the insulator's conduction edge over the channel's valence edge is 1.55 eV above one group's measured value, and the barrier for holes is 0.66 eV above one group's measured value. Nitrogen moves the valence edge, and this design may miss by another amount.", "quench_ps": 13.8, "partly_crystallised": false, "strongest_bragg_peak_of_the_cations": 0.209, "barriers_ev": {"electrons": 1.832, "holes": 0.299}, "r2scan_gap_at_one_k_point_ev": 1.303, "largest_force_left_ev_angstrom": 0.041, "structure_from_learned_potential": {"lattice_angstrom": [[9.567, 5.524, 0.0], [-9.567, 5.524, 0.0], [0.0, 0.0, 48.179]], "sites_fractional": [["Ga", 0.0005, 0.5038, 0.5849], ["Ga", 0.1777, 0.8362, 0.5829], ["Ga", 0.0041, 0.0024, 0.5824], ["Ga", 0.1686, 0.3412, 0.5813], ["Ga", 0.3396, 0.6735, 0.581], ["Ga", 0.3364, 0.1709, 0.586], ["Ga", 0.5065, 0.5016, 0.5785], ["Ga", 0.6708, 0.8375, 0.5786], ["Ga", 0.5066, 0.0079, 0.5822], ["Ga", 0.6715, 0.337, 0.5802], ["Ga", 0.8387, 0.6692, 0.5823], ["Ga", 0.843, 0.1723, 0.5824], ["N", 0.173, 0.6703, 0.5694], ["N", 0.3387, 0.0063, 0.5701], ["N", 0.1707, 0.1712, 0.5707], ["N", 0.3401, 0.5077, 0.5684], ["N", 0.5037, 0.8396, 0.5687], ["N", 0.5002, 0.3311, 0.5683], ["N", 0.6731, 0.6707, 0.5682], ["N", 0.8395, 0.0033, 0.5684], ["N", 0.6726, 0.1695, 0.5689], ["N", 0.8353, 0.5046, 0.5683], ["N", 0.0089, 0.8362, 0.57], ["N", 0.0038, 0.3402, 0.5682], ["Ga", 0.1664, 0.6665, 0.5287], ["Ga", 0.3339, 0.0013, 0.529], ["Ga", 0.1678, 0.1673, 0.5292], ["Ga", 0.3334, 0.5008, 0.5278], ["Ga", 0.4997, 0.8342, 0.5278], ["Ga", 0.4993, 0.3314, 0.528], ["Ga", 0.6682, 0.667, 0.5276], ["Ga", 0.8353, 0.0018, 0.528], ["Ga", 0.6678, 0.1669, 0.5283], ["Ga", 0.8343, 0.5008, 0.5283], ["Ga", 0.0014, 0.8336, 0.5288], ["Ga", 0.0001, 0.3347, 0.5284], ["N", 0.0, 0.5, 0.5152], ["N", 0.1667, 0.8333, 0.5152], ["N", 0.0, 0.0, 0.5152], ["N", 0.1667, 0.3333, 0.5152], ["N", 0.3333, 0.6667, 0.5152], ["N", 0.3333, 0.1667, 0.5152], ["N", 0.5, 0.5, 0.5152], ["N", 0.6667, 0.8333, 0.5152], ["N", 0.5, 0.0, 0.5152], ["N", 0.6667, 0.3333, 0.5152], ["N", 0.8333, 0.6667, 0.5152], ["N", 0.8333, 0.1667, 0.5152], ["Ga", 0.0, 0.5, 0.4745], ["Ga", 0.1667, 0.8333, 0.4745], ["Ga", 0.0, 0.0, 0.4745], ["Ga", 0.1667, 0.3333, 0.4745], ["Ga", 0.3333, 0.6667, 0.4745], ["Ga", 0.3333, 0.1667, 0.4745], ["Ga", 0.5, 0.5, 0.4745], ["Ga", 0.6667, 0.8333, 0.4745], ["Ga", 0.5, 0.0, 0.4745], ["Ga", 0.6667, 0.3333, 0.4745], ["Ga", 0.8333, 0.6667, 0.4745], ["Ga", 0.8333, 0.1667, 0.4745], ["N", 0.1667, 0.6667, 0.4613], ["N", 0.3333, 1.0, 0.4613], ["N", 0.1667, 0.1667, 0.4613], ["N", 0.3333, 0.5, 0.4613], ["N", 0.5, 0.8333, 0.4613], ["N", 0.5, 0.3333, 0.4613], ["N", 0.6667, 0.6667, 0.4613], ["N", 0.8333, 1.0, 0.4613], ["N", 0.6667, 0.1667, 0.4613], ["N", 0.8333, 0.5, 0.4613], ["N", 0.0, 0.8333, 0.4613], ["N", 1.0, 0.3333, 0.4613], ["Ga", 0.1667, 0.6667, 0.4206], ["Ga", 0.3333, 1.0, 0.4206], ["Ga", 0.1667, 0.1667, 0.4206], ["Ga", 0.3333, 0.5, 0.4206], ["Ga", 0.5, 0.8333, 0.4206], ["Ga", 0.5, 0.3333, 0.4206], ["Ga", 0.6667, 0.6667, 0.4206], ["Ga", 0.8333, 1.0, 0.4206], ["Ga", 0.6667, 0.1667, 0.4206], ["Ga", 0.8333, 0.5, 0.4206], ["Ga", 0.0, 0.8333, 0.4206], ["Ga", 1.0, 0.3333, 0.4206], ["N", 0.0, 0.5, 0.4074], ["N", 0.1667, 0.8333, 0.4074], ["N", 0.0, 0.0, 0.4074], ["N", 0.1667, 0.3333, 0.4074], ["N", 0.3333, 0.6667, 0.4074], ["N", 0.3333, 0.1667, 0.4074], ["N", 0.5, 0.5, 0.4074], ["N", 0.6667, 0.8333, 0.4074], ["N", 0.5, 0.0, 0.4074], ["N", 0.6667, 0.3333, 0.4074], ["N", 0.8333, 0.6667, 0.4074], ["N", 0.8333, 0.1667, 0.4074], ["Ga", 0.0, 0.5, 0.3667], ["Ga", 0.1667, 0.8333, 0.3667], ["Ga", 0.0, 0.0, 0.3667], ["Ga", 0.1667, 0.3333, 0.3667], ["Ga", 0.3333, 0.6667, 0.3667], ["Ga", 0.3333, 0.1667, 0.3667], ["Ga", 0.5, 0.5, 0.3667], ["Ga", 0.6667, 0.8333, 0.3667], ["Ga", 0.5, 0.0, 0.3667], ["Ga", 0.6667, 0.3333, 0.3667], ["Ga", 0.8333, 0.6667, 0.3667], ["Ga", 0.8333, 0.1667, 0.3667], ["N", 0.1667, 0.6667, 0.3535], ["N", 0.3333, 1.0, 0.3535], ["N", 0.1667, 0.1667, 0.3535], ["N", 0.3333, 0.5, 0.3535], ["N", 0.5, 0.8333, 0.3535], ["N", 0.5, 0.3333, 0.3535], ["N", 0.6667, 0.6667, 0.3535], ["N", 0.8333, 1.0, 0.3535], ["N", 0.6667, 0.1667, 0.3535], ["N", 0.8333, 0.5, 0.3535], ["N", 0.0, 0.8333, 0.3535], ["N", 1.0, 0.3333, 0.3535], ["H", 0.3333, 1.0, 0.3323], ["H", 0.1667, 0.1667, 0.3323], ["H", 0.3333, 0.5, 0.3323], ["H", 0.5, 0.8333, 0.3323], ["H", 0.6667, 0.6667, 0.3323], ["H", 0.6667, 0.1667, 0.3323], ["H", 0.8333, 0.5, 0.3323], ["H", 0.0, 0.8333, 0.3323], ["H", 1.0, 0.3333, 0.3323], ["Ga", 0.9946, 0.5025, 0.0014], ["Ga", 0.1704, 0.841, 0.9972], ["Ga", 0.0086, 0.007, 0.9977], ["Ga", 0.168, 0.3388, 0.0003], ["Ga", 0.332, 0.6704, 0.002], ["Ga", 0.3383, 0.1746, 0.0016], ["Ga", 0.5005, 0.5046, 0.0008], ["Ga", 0.6705, 0.8361, 0.0027], ["Ga", 0.4992, 0.0007, 0.0003], ["Ga", 0.6631, 0.336, 0.0001], ["Ga", 0.836, 0.6724, 0.0001], ["Ga", 0.8332, 0.1678, 0.0007], ["N", 0.1639, 0.6708, 0.0129], ["N", 0.3371, 0.0056, 0.0135], ["N", 0.1696, 0.1733, 0.0133], ["N", 0.333, 0.5045, 0.014], ["N", 0.501, 0.8357, 0.0141], ["N", 0.5017, 0.3394, 0.0145], ["N", 0.6692, 0.6692, 0.014], ["N", 0.841, 0.0054, 0.013], ["N", 0.6665, 0.1685, 0.0126], ["N", 0.8289, 0.5025, 0.0138], ["N", 0.004, 0.8393, 0.0122], ["N", 0.9984, 0.3356, 0.0129], ["Ga", 0.1661, 0.6679, 0.0538], ["Ga", 0.3336, 0.0002, 0.0539], ["Ga", 0.1667, 0.1672, 0.0538], ["Ga", 0.3334, 0.5002, 0.0543], ["Ga", 0.5001, 0.8338, 0.0545], ["Ga", 0.5003, 0.334, 0.0545], ["Ga", 0.6672, 0.6664, 0.0543], ["Ga", 0.8357, 0.0012, 0.0539], ["Ga", 0.6664, 0.1669, 0.0538], ["Ga", 0.8323, 0.5004, 0.0542], ["Ga", 0.0012, 0.8346, 0.0531], ["Ga", 0.0001, 0.3336, 0.054], ["N", 0.0, 0.5, 0.0672], ["N", 0.1667, 0.8333, 0.0672], ["N", 0.0, 0.0, 0.0672], ["N", 0.1667, 0.3333, 0.0672], ["N", 0.3333, 0.6667, 0.0672], ["N", 0.3333, 0.1667, 0.0672], ["N", 0.5, 0.5, 0.0672], ["N", 0.6667, 0.8333, 0.0672], ["N", 0.5, 0.0, 0.0672], ["N", 0.6667, 0.3333, 0.0672], ["N", 0.8333, 0.6667, 0.0672], ["N", 0.8333, 0.1667, 0.0672], ["Ga", 0.0, 0.5, 0.1078], ["Ga", 0.1667, 0.8333, 0.1078], ["Ga", 0.0, 0.0, 0.1078], ["Ga", 0.1667, 0.3333, 0.1078], ["Ga", 0.3333, 0.6667, 0.1078], ["Ga", 0.3333, 0.1667, 0.1078], ["Ga", 0.5, 0.5, 0.1078], ["Ga", 0.6667, 0.8333, 0.1078], ["Ga", 0.5, 0.0, 0.1078], ["Ga", 0.6667, 0.3333, 0.1078], ["Ga", 0.8333, 0.6667, 0.1078], ["Ga", 0.8333, 0.1667, 0.1078], ["N", 0.1667, 0.6667, 0.1211], ["N", 0.3333, 1.0, 0.1211], ["N", 0.1667, 0.1667, 0.1211], ["N", 0.3333, 0.5, 0.1211], ["N", 0.5, 0.8333, 0.1211], ["N", 0.5, 0.3333, 0.1211], ["N", 0.6667, 0.6667, 0.1211], ["N", 0.8333, 1.0, 0.1211], ["N", 0.6667, 0.1667, 0.1211], ["N", 0.8333, 0.5, 0.1211], ["N", 0.0, 0.8333, 0.1211], ["N", 1.0, 0.3333, 0.1211], ["Ga", 0.1667, 0.6667, 0.1617], ["Ga", 0.3333, 1.0, 0.1617], ["Ga", 0.1667, 0.1667, 0.1617], ["Ga", 0.3333, 0.5, 0.1617], ["Ga", 0.5, 0.8333, 0.1617], ["Ga", 0.5, 0.3333, 0.1617], ["Ga", 0.6667, 0.6667, 0.1617], ["Ga", 0.8333, 1.0, 0.1617], ["Ga", 0.6667, 0.1667, 0.1617], ["Ga", 0.8333, 0.5, 0.1617], ["Ga", 0.0, 0.8333, 0.1617], ["Ga", 1.0, 0.3333, 0.1617], ["N", 0.0, 0.5, 0.175], ["N", 0.1667, 0.8333, 0.175], ["N", 0.0, 0.0, 0.175], ["N", 0.1667, 0.3333, 0.175], ["N", 0.3333, 0.6667, 0.175], ["N", 0.3333, 0.1667, 0.175], ["N", 0.5, 0.5, 0.175], ["N", 0.6667, 0.8333, 0.175], ["N", 0.5, 0.0, 0.175], ["N", 0.6667, 0.3333, 0.175], ["N", 0.8333, 0.6667, 0.175], ["N", 0.8333, 0.1667, 0.175], ["Ga", 0.0, 0.5, 0.2156], ["Ga", 0.1667, 0.8333, 0.2156], ["Ga", 0.0, 0.0, 0.2156], ["Ga", 0.1667, 0.3333, 0.2156], ["Ga", 0.3333, 0.6667, 0.2156], ["Ga", 0.3333, 0.1667, 0.2156], ["Ga", 0.5, 0.5, 0.2156], ["Ga", 0.6667, 0.8333, 0.2156], ["Ga", 0.5, 0.0, 0.2156], ["Ga", 0.6667, 0.3333, 0.2156], ["Ga", 0.8333, 0.6667, 0.2156], ["Ga", 0.8333, 0.1667, 0.2156], ["N", 0.1667, 0.6667, 0.2289], ["N", 0.3333, 1.0, 0.2289], ["N", 0.1667, 0.1667, 0.2289], ["N", 0.3333, 0.5, 0.2289], ["N", 0.5, 0.8333, 0.2289], ["N", 0.5, 0.3333, 0.2289], ["N", 0.6667, 0.6667, 0.2289], ["N", 0.8333, 1.0, 0.2289], ["N", 0.6667, 0.1667, 0.2289], ["N", 0.8333, 0.5, 0.2289], ["N", 0.0, 0.8333, 0.2289], ["N", 1.0, 0.3333, 0.2289], ["H", 0.3333, 1.0, 0.2501], ["H", 0.1667, 0.1667, 0.2501], ["H", 0.3333, 0.5, 0.2501], ["H", 0.5, 0.8333, 0.2501], ["H", 0.6667, 0.6667, 0.2501], ["H", 0.6667, 0.1667, 0.2501], ["H", 0.8333, 0.5, 0.2501], ["H", 0.0, 0.8333, 0.2501], ["H", 1.0, 0.3333, 0.2501], ["Al", 0.3239, 0.4078, 0.7838], ["Al", 0.2105, 0.4135, 0.6834], ["Al", 0.2802, 0.0211, 0.6964], ["Al", 0.5066, 0.7995, 0.9014], ["O", 0.3304, 0.2778, 0.7637], ["Mg", 0.0259, 0.8071, 0.6394], ["Mg", 0.8472, 0.9792, 0.8304], ["Mg", 0.2214, 0.515, 0.8793], ["Al", 0.9606, 0.5396, 0.8425], ["Al", 0.1481, 0.4532, 0.7385], ["Al", 0.6521, 0.6693, 0.7909], ["O", 0.067, 0.647, 0.9209], ["N", 0.9921, 0.5208, 0.6222], ["O", 0.8139, 0.1494, 0.9605], ["O", 0.2727, 0.5172, 0.9168], ["Mg", 0.119, 0.1197, 0.6494], ["O", 0.489, 0.4814, 0.6171], ["Mg", 0.8738, 0.1006, 0.75], ["Al", 0.172, 0.7597, 0.8935], ["O", 0.82, 0.0209, 0.7116], ["Mg", 0.6666, 0.6808, 0.9463], ["Mg", 0.0038, 0.3516, 0.6401], ["O", 0.0671, 0.9865, 0.7676], ["O", 0.661, 0.9547, 0.9148], ["N", 0.2192, 0.3146, 0.8136], ["N", 0.9653, 0.3334, 0.7265], ["Mg", 0.8202, 0.5037, 0.643], ["Al", 0.8121, 0.8379, 0.6326], ["O", 0.5066, 0.9636, 0.9607], ["Mg", 0.0083, 0.1814, 0.9403], ["Al", 0.3541, 0.5109, 0.6298], ["Al", 0.7739, 0.961, 0.8862], ["Mg", 0.2196, 0.68, 0.812], ["Al", 0.9419, 0.4764, 0.8965], ["Al", 0.3424, 0.5155, 0.9487], ["Mg", 0.6813, 0.1837, 0.8551], ["N", 0.6274, 0.163, 0.7179], ["Al", 0.3113, 0.0087, 0.6429], ["N", 0.0369, 0.4931, 0.814], ["O", 0.3217, 0.6667, 0.9621], ["O", 0.6055, 0.7031, 0.7075], ["Al", 0.7927, 0.3144, 0.7364], ["O", 0.2332, 0.6433, 0.7375], ["O", 0.3191, 0.1622, 0.7166], ["Al", 0.2245, 0.7933, 0.747], ["Al", 0.2682, 0.3471, 0.849], ["O", 0.4173, 0.0259, 0.674], ["O", 0.8181, 0.8368, 0.6677], ["O", 0.177, 0.4289, 0.773], ["O", 0.9843, 0.6661, 0.6713], ["Mg", 0.0975, 0.0313, 0.8796], ["O", 0.0543, 0.7151, 0.7642], ["O", 0.2865, 0.2175, 0.8663], ["Al", 0.9662, 0.23, 0.8848], ["O", 0.9832, 0.9729, 0.6213], ["N", 0.3986, 0.5392, 0.86], ["O", 0.5204, 0.0017, 0.6218], ["Al", 0.0834, 0.849, 0.8377], ["O", 0.257, 0.0831, 0.9124], ["O", 0.1875, 0.8636, 0.7157], ["N", 0.149, 0.9658, 0.6684], ["O", 0.0397, 0.9868, 0.8337], ["O", 0.608, 0.9217, 0.6688], ["O", 0.8351, 0.8571, 0.8718], ["Mg", 0.2749, 0.0792, 0.7571], ["Al", 0.0696, 0.3467, 0.8041], ["O", 0.6841, 0.8458, 0.9644], ["Mg", 0.5334, 0.5301, 0.6856], ["Mg", 0.7961, 0.3158, 0.9417], ["O", 0.0949, 0.5955, 0.8725], ["O", 0.8289, 0.3134, 0.6678], ["O", 0.208, 0.8458, 0.6231], ["N", 0.6829, 0.7515, 0.8242], ["Al", 0.9121, 0.5992, 0.9419], ["O", 0.8258, 0.4027, 0.8643], ["O", 0.1349, 0.8703, 0.8748], ["O", 0.8048, 0.4669, 0.7196], ["O", 0.6664, 0.8364, 0.618], ["Mg", 0.4267, 0.9502, 0.8069], ["O", 0.5548, 0.6743, 0.9128], ["Al", 0.3356, 0.8299, 0.9476], ["O", 0.4153, 0.7639, 0.8178], ["Mg", 0.1572, 0.6495, 0.6444], ["O", 0.3515, 0.1936, 0.9626], ["O", 0.8354, 0.6776, 0.961], ["O", 0.1108, 0.3288, 0.8645], ["O", 0.6829, 0.0464, 0.7648], ["Al", 0.2093, 0.0373, 0.9472], ["O", 0.3691, 0.4832, 0.6642], ["N", 0.9183, 0.6754, 0.8362], ["O", 0.963, 0.0849, 0.9023], ["O", 0.6372, 0.3235, 0.9616], ["Al", 0.6712, 0.9833, 0.9505], ["N", 0.3479, 0.1752, 0.6263], ["O", 0.8543, 0.1807, 0.6198], ["O", 0.2258, 0.8565, 0.8204], ["O", 0.1872, 0.3846, 0.6187], ["Mg", 0.7283, 0.6016, 0.7297], ["N", 0.958, 0.3355, 0.9132], ["Mg", 0.7042, 0.1944, 0.6365], ["O", 0.9128, 0.7817, 0.7214], ["O", 0.8337, 0.692, 0.6214], ["O", 0.1374, 0.5178, 0.6733], ["Al", 0.5368, 0.8596, 0.6348], ["O", 0.7856, 0.6899, 0.7686], ["O", 0.5441, 0.4331, 0.719], ["Al", 0.5344, 0.0138, 0.7455], ["Al", 0.0298, 0.8096, 0.6946], ["Al", 0.9649, 0.8102, 0.7574], ["Al", 0.5122, 0.3453, 0.6336], ["Mg", 0.1063, 0.4905, 0.9393], ["Al", 0.7534, 0.17, 0.7924], ["Al", 0.4988, 0.349, 0.9485], ["Mg", 0.9321, 0.531, 0.7829], ["Mg", 0.9609, 0.4854, 0.6937], ["Al", 0.3924, 0.2085, 0.8914], ["N", 0.4925, 0.5032, 0.9615], ["N", 0.2854, 0.4387, 0.7182], ["Al", 0.5101, 0.7169, 0.8399], ["Mg", 0.4203, 0.6742, 0.7238], ["O", 0.5766, 0.8432, 0.8683], ["N", 0.3678, 0.9561, 0.764], ["O", 0.1706, 0.3696, 0.9618], ["N", 0.7967, 0.4772, 0.9157], ["O", 0.7914, 0.3315, 0.7735], ["Al", 0.7228, 0.8673, 0.6931], ["O", 0.4866, 0.5593, 0.7793], ["O", 0.4865, 0.8791, 0.7194], ["Al", 0.6844, 0.4147, 0.8857], ["O", 0.8133, 0.1104, 0.8644], ["N", 0.2079, 0.8767, 0.959], ["Mg", 0.626, 0.3328, 0.6993], ["O", 0.558, 0.2324, 0.8795], ["Mg", 0.9037, 0.202, 0.6926], ["O", 0.4828, 0.3765, 0.9104], ["O", 0.6215, 0.1164, 0.8178], ["O", 0.6584, 0.3348, 0.619], ["O", 0.6092, 0.4236, 0.6642], ["Mg", 0.0925, 0.1093, 0.8006], ["Al", 0.507, 0.5346, 0.8887], ["Al", 0.7805, 0.7045, 0.8505], ["N", 0.9192, 0.1595, 0.7977], ["Al", 0.5514, 0.0089, 0.6936], ["O", 0.9556, 0.4886, 0.9634], ["O", 0.0573, 0.0461, 0.9598], ["O", 0.0755, 0.2485, 0.6697], ["Al", 0.3671, 0.3337, 0.7288], ["O", 0.6592, 0.5495, 0.8714], ["O", 0.3783, 0.6882, 0.6242], ["O", 0.3487, 0.8088, 0.9095]]}, "structure_after_r2scan": {"lattice_angstrom": [[9.567, 5.524, 0.0], [-9.567, 5.524, 0.0], [0.0, 0.0, 48.179]], "sites_fractional": [["Ga", 0.9973, 0.4987, 0.5852], ["Ga", 0.1745, 0.831, 0.5832], ["Ga", 0.9998, 0.9967, 0.5828], ["Ga", 0.1652, 0.3362, 0.5814], ["Ga", 0.3371, 0.6684, 0.5817], ["Ga", 0.3322, 0.1642, 0.5863], ["Ga", 0.5033, 0.4967, 0.5791], ["Ga", 0.6677, 0.8331, 0.5787], ["Ga", 0.5044, 0.0027, 0.5825], ["Ga", 0.6682, 0.3324, 0.5805], ["Ga", 0.8349, 0.6637, 0.5823], ["Ga", 0.8398, 0.1677, 0.5824], ["N", 0.1708, 0.6658, 0.5696], ["N", 0.3363, 0.0011, 0.5702], ["N", 0.167, 0.1659, 0.5708], ["N", 0.3375, 0.5031, 0.5685], ["N", 0.5008, 0.8347, 0.5686], ["N", 0.4969, 0.3265, 0.5685], ["N", 0.6694, 0.666, 0.5682], ["N", 0.8365, 0.9987, 0.5683], ["N", 0.6698, 0.1656, 0.5688], ["N", 0.8319, 0.4998, 0.5683], ["N", 0.0059, 0.8315, 0.5701], ["N", 0.0011, 0.3355, 0.5681], ["Ga", 0.1664, 0.666, 0.529], ["Ga", 0.3336, 0.0007, 0.5293], ["Ga", 0.1673, 0.1666, 0.5294], ["Ga", 0.3333, 0.5006, 0.5281], ["Ga", 0.4992, 0.8336, 0.528], ["Ga", 0.499, 0.331, 0.5283], ["Ga", 0.6677, 0.6663, 0.5278], ["Ga", 0.8349, 0.0013, 0.5282], ["Ga", 0.6674, 0.1665, 0.5285], ["Ga", 0.8338, 0.5002, 0.5285], ["Ga", 0.0011, 0.833, 0.529], ["Ga", 0.9999, 0.3343, 0.5286], ["N", 0.0, 0.5, 0.5152], ["N", 0.1667, 0.8333, 0.5152], ["N", 0.0, 0.0, 0.5152], ["N", 0.1667, 0.3333, 0.5152], ["N", 0.3333, 0.6667, 0.5152], ["N", 0.3333, 0.1667, 0.5152], ["N", 0.5, 0.5, 0.5152], ["N", 0.6667, 0.8333, 0.5152], ["N", 0.5, 0.0, 0.5152], ["N", 0.6667, 0.3333, 0.5152], ["N", 0.8333, 0.6667, 0.5152], ["N", 0.8333, 0.1667, 0.5152], ["Ga", 0.0, 0.5, 0.4745], ["Ga", 0.1667, 0.8333, 0.4745], ["Ga", 0.0, 0.0, 0.4745], ["Ga", 0.1667, 0.3333, 0.4745], ["Ga", 0.3333, 0.6667, 0.4745], ["Ga", 0.3333, 0.1667, 0.4745], ["Ga", 0.5, 0.5, 0.4745], ["Ga", 0.6667, 0.8333, 0.4745], ["Ga", 0.5, 0.0, 0.4745], ["Ga", 0.6667, 0.3333, 0.4745], ["Ga", 0.8333, 0.6667, 0.4745], ["Ga", 0.8333, 0.1667, 0.4745], ["N", 0.1667, 0.6667, 0.4613], ["N", 0.3333, 1.0, 0.4613], ["N", 0.1667, 0.1667, 0.4613], ["N", 0.3333, 0.5, 0.4613], ["N", 0.5, 0.8333, 0.4613], ["N", 0.5, 0.3333, 0.4613], ["N", 0.6667, 0.6667, 0.4613], ["N", 0.8333, 1.0, 0.4613], ["N", 0.6667, 0.1667, 0.4613], ["N", 0.8333, 0.5, 0.4613], ["N", 0.0, 0.8333, 0.4613], ["N", 1.0, 0.3333, 0.4613], ["Ga", 0.1667, 0.6667, 0.4206], ["Ga", 0.3333, 1.0, 0.4206], ["Ga", 0.1667, 0.1667, 0.4206], ["Ga", 0.3333, 0.5, 0.4206], ["Ga", 0.5, 0.8333, 0.4206], ["Ga", 0.5, 0.3333, 0.4206], ["Ga", 0.6667, 0.6667, 0.4206], ["Ga", 0.8333, 1.0, 0.4206], ["Ga", 0.6667, 0.1667, 0.4206], ["Ga", 0.8333, 0.5, 0.4206], ["Ga", 0.0, 0.8333, 0.4206], ["Ga", 1.0, 0.3333, 0.4206], ["N", 0.0, 0.5, 0.4074], ["N", 0.1667, 0.8333, 0.4074], ["N", 0.0, 0.0, 0.4074], ["N", 0.1667, 0.3333, 0.4074], ["N", 0.3333, 0.6667, 0.4074], ["N", 0.3333, 0.1667, 0.4074], ["N", 0.5, 0.5, 0.4074], ["N", 0.6667, 0.8333, 0.4074], ["N", 0.5, 0.0, 0.4074], ["N", 0.6667, 0.3333, 0.4074], ["N", 0.8333, 0.6667, 0.4074], ["N", 0.8333, 0.1667, 0.4074], ["Ga", 0.0, 0.5, 0.3667], ["Ga", 0.1667, 0.8333, 0.3667], ["Ga", 0.0, 0.0, 0.3667], ["Ga", 0.1667, 0.3333, 0.3667], ["Ga", 0.3333, 0.6667, 0.3667], ["Ga", 0.3333, 0.1667, 0.3667], ["Ga", 0.5, 0.5, 0.3667], ["Ga", 0.6667, 0.8333, 0.3667], ["Ga", 0.5, 0.0, 0.3667], ["Ga", 0.6667, 0.3333, 0.3667], ["Ga", 0.8333, 0.6667, 0.3667], ["Ga", 0.8333, 0.1667, 0.3667], ["N", 0.1667, 0.6667, 0.3535], ["N", 0.3333, 1.0, 0.3535], ["N", 0.1667, 0.1667, 0.3535], ["N", 0.3333, 0.5, 0.3535], ["N", 0.5, 0.8333, 0.3535], ["N", 0.5, 0.3333, 0.3535], ["N", 0.6667, 0.6667, 0.3535], ["N", 0.8333, 1.0, 0.3535], ["N", 0.6667, 0.1667, 0.3535], ["N", 0.8333, 0.5, 0.3535], ["N", 0.0, 0.8333, 0.3535], ["N", 1.0, 0.3333, 0.3535], ["H", 0.3333, 1.0, 0.3323], ["H", 0.1667, 0.1667, 0.3323], ["H", 0.3333, 0.5, 0.3323], ["H", 0.5, 0.8333, 0.3323], ["H", 0.6667, 0.6667, 0.3323], ["H", 0.6667, 0.1667, 0.3323], ["H", 0.8333, 0.5, 0.3323], ["H", 0.0, 0.8333, 0.3323], ["H", 1.0, 0.3333, 0.3323], ["Ga", 0.9909, 0.4978, 0.001], ["Ga", 0.1668, 0.8369, 0.9973], ["Ga", 0.0049, 0.0038, 0.9978], ["Ga", 0.1652, 0.3356, 1.0], ["Ga", 0.3297, 0.6672, 0.0016], ["Ga", 0.3347, 0.1706, 0.0014], ["Ga", 0.4966, 0.5003, 0.0004], ["Ga", 0.6671, 0.8317, 0.0025], ["Ga", 0.4959, 0.9976, 0.9998], ["Ga", 0.6596, 0.3324, 0.9999], ["Ga", 0.8327, 0.6684, 0.9996], ["Ga", 0.8293, 0.1633, 0.0003], ["N", 0.1609, 0.6665, 0.0128], ["N", 0.3344, 0.0025, 0.0135], ["N", 0.1668, 0.1704, 0.0134], ["N", 0.3302, 0.5016, 0.014], ["N", 0.4985, 0.8331, 0.014], ["N", 0.4984, 0.3357, 0.0145], ["N", 0.6662, 0.6653, 0.0138], ["N", 0.8373, 0.0015, 0.0131], ["N", 0.6635, 0.1652, 0.0125], ["N", 0.8261, 0.4993, 0.0137], ["N", 0.0002, 0.8358, 0.0122], ["N", 0.995, 0.3313, 0.0129], ["Ga", 0.1657, 0.6674, 0.0535], ["Ga", 0.3335, 0.0001, 0.0537], ["Ga", 0.1664, 0.1671, 0.0537], ["Ga", 0.333, 0.5, 0.0541], ["Ga", 0.4996, 0.8335, 0.0543], ["Ga", 0.4999, 0.3336, 0.0543], ["Ga", 0.6669, 0.6658, 0.0541], ["Ga", 0.8353, 0.0007, 0.0537], ["Ga", 0.6659, 0.1664, 0.0536], ["Ga", 0.8319, 0.5001, 0.0539], ["Ga", 0.0005, 0.8341, 0.053], ["Ga", 0.9996, 0.333, 0.0537], ["N", 0.0, 0.5, 0.0672], ["N", 0.1667, 0.8333, 0.0672], ["N", 0.0, 0.0, 0.0672], ["N", 0.1667, 0.3333, 0.0672], ["N", 0.3333, 0.6667, 0.0672], ["N", 0.3333, 0.1667, 0.0672], ["N", 0.5, 0.5, 0.0672], ["N", 0.6667, 0.8333, 0.0672], ["N", 0.5, 0.0, 0.0672], ["N", 0.6667, 0.3333, 0.0672], ["N", 0.8333, 0.6667, 0.0672], ["N", 0.8333, 0.1667, 0.0672], ["Ga", 0.0, 0.5, 0.1078], ["Ga", 0.1667, 0.8333, 0.1078], ["Ga", 0.0, 0.0, 0.1078], ["Ga", 0.1667, 0.3333, 0.1078], ["Ga", 0.3333, 0.6667, 0.1078], ["Ga", 0.3333, 0.1667, 0.1078], ["Ga", 0.5, 0.5, 0.1078], ["Ga", 0.6667, 0.8333, 0.1078], ["Ga", 0.5, 0.0, 0.1078], ["Ga", 0.6667, 0.3333, 0.1078], ["Ga", 0.8333, 0.6667, 0.1078], ["Ga", 0.8333, 0.1667, 0.1078], ["N", 0.1667, 0.6667, 0.1211], ["N", 0.3333, 1.0, 0.1211], ["N", 0.1667, 0.1667, 0.1211], ["N", 0.3333, 0.5, 0.1211], ["N", 0.5, 0.8333, 0.1211], ["N", 0.5, 0.3333, 0.1211], ["N", 0.6667, 0.6667, 0.1211], ["N", 0.8333, 1.0, 0.1211], ["N", 0.6667, 0.1667, 0.1211], ["N", 0.8333, 0.5, 0.1211], ["N", 0.0, 0.8333, 0.1211], ["N", 1.0, 0.3333, 0.1211], ["Ga", 0.1667, 0.6667, 0.1617], ["Ga", 0.3333, 1.0, 0.1617], ["Ga", 0.1667, 0.1667, 0.1617], ["Ga", 0.3333, 0.5, 0.1617], ["Ga", 0.5, 0.8333, 0.1617], ["Ga", 0.5, 0.3333, 0.1617], ["Ga", 0.6667, 0.6667, 0.1617], ["Ga", 0.8333, 1.0, 0.1617], ["Ga", 0.6667, 0.1667, 0.1617], ["Ga", 0.8333, 0.5, 0.1617], ["Ga", 0.0, 0.8333, 0.1617], ["Ga", 1.0, 0.3333, 0.1617], ["N", 0.0, 0.5, 0.175], ["N", 0.1667, 0.8333, 0.175], ["N", 0.0, 0.0, 0.175], ["N", 0.1667, 0.3333, 0.175], ["N", 0.3333, 0.6667, 0.175], ["N", 0.3333, 0.1667, 0.175], ["N", 0.5, 0.5, 0.175], ["N", 0.6667, 0.8333, 0.175], ["N", 0.5, 0.0, 0.175], ["N", 0.6667, 0.3333, 0.175], ["N", 0.8333, 0.6667, 0.175], ["N", 0.8333, 0.1667, 0.175], ["Ga", 0.0, 0.5, 0.2156], ["Ga", 0.1667, 0.8333, 0.2156], ["Ga", 0.0, 0.0, 0.2156], ["Ga", 0.1667, 0.3333, 0.2156], ["Ga", 0.3333, 0.6667, 0.2156], ["Ga", 0.3333, 0.1667, 0.2156], ["Ga", 0.5, 0.5, 0.2156], ["Ga", 0.6667, 0.8333, 0.2156], ["Ga", 0.5, 0.0, 0.2156], ["Ga", 0.6667, 0.3333, 0.2156], ["Ga", 0.8333, 0.6667, 0.2156], ["Ga", 0.8333, 0.1667, 0.2156], ["N", 0.1667, 0.6667, 0.2289], ["N", 0.3333, 1.0, 0.2289], ["N", 0.1667, 0.1667, 0.2289], ["N", 0.3333, 0.5, 0.2289], ["N", 0.5, 0.8333, 0.2289], ["N", 0.5, 0.3333, 0.2289], ["N", 0.6667, 0.6667, 0.2289], ["N", 0.8333, 1.0, 0.2289], ["N", 0.6667, 0.1667, 0.2289], ["N", 0.8333, 0.5, 0.2289], ["N", 0.0, 0.8333, 0.2289], ["N", 1.0, 0.3333, 0.2289], ["H", 0.3333, 1.0, 0.2501], ["H", 0.1667, 0.1667, 0.2501], ["H", 0.3333, 0.5, 0.2501], ["H", 0.5, 0.8333, 0.2501], ["H", 0.6667, 0.6667, 0.2501], ["H", 0.6667, 0.1667, 0.2501], ["H", 0.8333, 0.5, 0.2501], ["H", 0.0, 0.8333, 0.2501], ["H", 1.0, 0.3333, 0.2501], ["Al", 0.3058, 0.3836, 0.7838], ["Al", 0.1978, 0.3965, 0.6836], ["Al", 0.2658, 0.9981, 0.6969], ["Al", 0.4899, 0.7796, 0.901], ["O", 0.3136, 0.2536, 0.764], ["Mg", 0.0141, 0.7912, 0.6393], ["Mg", 0.8298, 0.9552, 0.8296], ["Mg", 0.2055, 0.4929, 0.8789], ["Al", 0.9451, 0.5184, 0.842], ["Al", 0.1325, 0.4306, 0.7385], ["Al", 0.6331, 0.6456, 0.7909], ["O", 0.0557, 0.6337, 0.921], ["N", 0.9827, 0.5092, 0.6224], ["O", 0.8038, 0.1365, 0.9606], ["O", 0.2613, 0.5112, 0.9166], ["Mg", 0.1036, 0.1016, 0.6507], ["O", 0.4812, 0.4705, 0.6175], ["Mg", 0.8575, 0.073, 0.7509], ["Al", 0.1585, 0.7414, 0.893], ["O", 0.8083, 0.0004, 0.7119], ["Mg", 0.6591, 0.6708, 0.9454], ["Mg", 0.9952, 0.3402, 0.6404], ["O", 0.0496, 0.9628, 0.7674], ["O", 0.6456, 0.9344, 0.9146], ["N", 0.2021, 0.2914, 0.8138], ["N", 0.9505, 0.315, 0.7261], ["Mg", 0.8106, 0.4838, 0.6442], ["Al", 0.8038, 0.8254, 0.6329], ["O", 0.4997, 0.9564, 0.9607], ["Mg", 0.9978, 0.1701, 0.9394], ["Al", 0.3467, 0.5008, 0.6302], ["Al", 0.7573, 0.9394, 0.8858], ["Mg", 0.2032, 0.6567, 0.8115], ["Al", 0.9286, 0.4572, 0.8961], ["Al", 0.3372, 0.5103, 0.9478], ["Mg", 0.6636, 0.161, 0.8551], ["N", 0.6121, 0.1395, 0.7179], ["Al", 0.2945, 0.995, 0.6438], ["N", 0.0206, 0.4687, 0.814], ["O", 0.3198, 0.6626, 0.962], ["O", 0.5935, 0.6823, 0.7079], ["Al", 0.7761, 0.2901, 0.7364], ["O", 0.2181, 0.6205, 0.7383], ["O", 0.303, 0.1397, 0.7167], ["Al", 0.2072, 0.7698, 0.747], ["Al", 0.2542, 0.3257, 0.8488], ["O", 0.4012, 0.0027, 0.674], ["O", 0.8079, 0.8201, 0.6679], ["O", 0.1576, 0.4012, 0.7728], ["O", 0.9733, 0.649, 0.6712], ["Mg", 0.0858, 0.0142, 0.8787], ["O", 0.0358, 0.6908, 0.7639], ["O", 0.2759, 0.197, 0.8656], ["Al", 0.9498, 0.2085, 0.8848], ["O", 0.9745, 0.9613, 0.6214], ["N", 0.3832, 0.5177, 0.8599], ["O", 0.5222, 0.9933, 0.6214], ["Al", 0.0676, 0.8269, 0.8376], ["O", 0.2444, 0.0674, 0.9125], ["O", 0.1705, 0.8391, 0.7155], ["N", 0.1349, 0.9476, 0.6688], ["O", 0.0243, 0.9648, 0.8339], ["O", 0.5969, 0.9028, 0.6692], ["O", 0.8168, 0.8338, 0.8719], ["Mg", 0.2582, 0.0555, 0.7575], ["Al", 0.0518, 0.3216, 0.8039], ["O", 0.6763, 0.8351, 0.9644], ["Mg", 0.5157, 0.5077, 0.6867], ["Mg", 0.7841, 0.3007, 0.9414], ["O", 0.0802, 0.5755, 0.8725], ["O", 0.8187, 0.3016, 0.6673], ["O", 0.1991, 0.8359, 0.6231], ["N", 0.6661, 0.7282, 0.8241], ["Al", 0.9007, 0.5842, 0.9413], ["O", 0.8122, 0.3817, 0.8643], ["O", 0.1212, 0.8518, 0.8746], ["O", 0.7868, 0.4435, 0.7201], ["O", 0.662, 0.8283, 0.6179], ["Mg", 0.4102, 0.9263, 0.8067], ["O", 0.5389, 0.6547, 0.9128], ["Al", 0.3275, 0.8224, 0.9471], ["O", 0.399, 0.7402, 0.8174], ["Mg", 0.138, 0.6349, 0.6468], ["O", 0.3425, 0.1844, 0.9626], ["O", 0.827, 0.6655, 0.9606], ["O", 0.0979, 0.3046, 0.8654], ["O", 0.6646, 0.0189, 0.7651], ["Al", 0.1995, 0.0275, 0.9472], ["O", 0.3567, 0.468, 0.6644], ["N", 0.9033, 0.6543, 0.8364], ["O", 0.9464, 0.0637, 0.9024], ["O", 0.6275, 0.3134, 0.9618], ["Al", 0.6614, 0.9706, 0.9498], ["N", 0.3388, 0.1625, 0.6266], ["O", 0.8478, 0.1722, 0.6196], ["O", 0.2093, 0.8325, 0.8206], ["O", 0.1802, 0.3779, 0.6186], ["Mg", 0.7119, 0.579, 0.7299], ["N", 0.9469, 0.3182, 0.9133], ["Mg", 0.6953, 0.1815, 0.6365], ["O", 0.8962, 0.7593, 0.7213], ["O", 0.8251, 0.6815, 0.6211], ["O", 0.1243, 0.5003, 0.6739], ["Al", 0.5314, 0.8489, 0.6348], ["O", 0.7674, 0.67, 0.7684], ["O", 0.5269, 0.4101, 0.7197], ["Al", 0.5179, 0.9899, 0.7456], ["Al", 0.0139, 0.7908, 0.6945], ["Al", 0.9471, 0.7865, 0.7575], ["Al", 0.5025, 0.3325, 0.6341], ["Mg", 0.0949, 0.4772, 0.9388], ["Al", 0.7359, 0.144, 0.7925], ["Al", 0.4892, 0.3387, 0.9482], ["Mg", 0.9172, 0.5038, 0.7822], ["Mg", 0.9466, 0.4648, 0.695], ["Al", 0.3798, 0.1911, 0.8914], ["N", 0.4848, 0.4941, 0.9614], ["N", 0.2715, 0.4174, 0.7183], ["Al", 0.4939, 0.695, 0.8397], ["Mg", 0.4071, 0.6521, 0.725], ["O", 0.56, 0.8221, 0.8681], ["N", 0.3507, 0.9321, 0.7639], ["O", 0.1656, 0.3642, 0.9617], ["N", 0.7848, 0.4597, 0.9155], ["O", 0.7732, 0.3044, 0.7734], ["Al", 0.7108, 0.8467, 0.6936], ["O", 0.4682, 0.5366, 0.7789], ["O", 0.4712, 0.8557, 0.7193], ["Al", 0.6738, 0.3963, 0.8853], ["O", 0.7964, 0.0907, 0.8648], ["N", 0.2008, 0.8689, 0.9593], ["Mg", 0.6073, 0.3092, 0.7001], ["O", 0.5457, 0.214, 0.8804], ["Mg", 0.89, 0.182, 0.693], ["O", 0.4652, 0.3591, 0.9107], ["O", 0.6042, 0.0923, 0.818], ["O", 0.6494, 0.3239, 0.6191], ["O", 0.5945, 0.4046, 0.6651], ["Mg", 0.0763, 0.0864, 0.8007], ["Al", 0.4936, 0.5157, 0.8884], ["Al", 0.7651, 0.6829, 0.8503], ["N", 0.9013, 0.1335, 0.7979], ["Al", 0.5353, 0.9863, 0.6938], ["O", 0.9455, 0.4758, 0.9634], ["O", 0.0494, 0.0389, 0.9601], ["O", 0.0625, 0.2326, 0.6698], ["Al", 0.3505, 0.3106, 0.7293], ["O", 0.6445, 0.5284, 0.8713], ["O", 0.3769, 0.679, 0.6236], ["O", 0.3368, 0.7973, 0.9094]]}, "definitions": "The barrier for holes is the channel's valence edge less the insulator's, and that for electrons is the insulator's conduction edge less the channel's. By our own rule, the glass's valence edge passes over one filled level for every 20 anions, which in oxides usually puts it 0.2 to 0.7 eV under the highest, and with nitrogen can put it further. Its conduction edge passes over up to as many empty levels that are spread over fewer than ten atoms.", "run_times": ["r²SCAN and HSE06 on the channel's crystal (4 atoms): 11 s on 16 vCPUs (Intel Xeon).", "melt, quench and vibrations of the glass with PET-MAD, 6 runs (131 atoms): 2,327 to 3,266 s each on 4 vCPUs (AMD EPYC).", "r²SCAN relaxation of the glass in the DFT code, 6 runs (131 atoms): 96 to 586 s each on 16 vCPUs (AMD EPYC, Intel Xeon).", "levels of the glass in the DFT code, once with HSE06 and twice with dielectric-dependent PBE0, 6 runs (131 atoms): 287 to 531 s each on 16 vCPUs (AMD EPYC, Intel Xeon).", "melt and quench of the insulator on the channel with PET-MAD, 10 runs (318 atoms): 1,454 to 3,241 s each on 16 vCPUs (AMD EPYC, Intel Xeon).", "r²SCAN relaxation of the stack in the DFT code, 10 runs (408 atoms): 329 to 1,126 s each on 16 vCPUs (AMD EPYC, Intel Xeon)."]}